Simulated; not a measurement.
{"formula": "AgHg2AlTe4", "space_group": "I-42m", "property": "lattice thermal conductivity", "of": {"temperature_K": 600}, "method": {"name": "the phonons' Boltzmann equation with three-phonon, four-phonon and isotope scattering, and wave-like tunnelling between branches, on forces from r²SCAN+rVV10", "program": "The DFT code, phono3py 4.13 and FourPhonon 1.3, with our own scripts for the force constants", "known_error": "In our tests near 300 K, some in PBEsol, crystals that were too anharmonic for this method or had imaginary modes came out at 0.3 to 4 times the measured value."}, "notes": ["The crystal is taken as perfectly ordered, and any mixing of its elements on one kind of site, as in a solid solution, would usually lower the conductivity, and greatly if their masses differ widely.", "Wavevectors q are in the reciprocal axes of the conventional cell.", "The values leave out spin–orbit coupling.", "The remaining notes are on the crystal's structure and ground state.", "The ground state's two gaps alone don't show whether spin–orbit coupling has inverted the bands.", "r²SCAN+rVV10 puts Cu's and Ag's filled d levels too high, so such a compound's gap is typically 0.6 to 1.1 eV too narrow, and can close.", "With spin–orbit coupling a gap in r²SCAN+rVV10 is usually too narrow, unless the bands are inverted, so it needn't be nearer the real one than the gap without."], "caution": "Some of these results are doubtful; see the notes after them.", "structure": {"cell": {"a": 6.433, "c": 12.531}, "sites": [["Ag", "2a", 0, 0, 0], ["Hg", "4d", 0, 0.5, 0.25], ["Al", "2b", 0, 0, 0.5], ["Te", "8i", 0.2401, 0.2401, 0.3834]], "relaxed_in": "r²SCAN+rVV10", "starting_structure": "a calculated one from the Alexandria database"}, "values": {"conductivity_W_per_m_K": null}, "ground_state": {"method": "r²SCAN+rVV10", "program": "dft", "energy_above_hull_meV_per_atom": 2, "magnetic_order": "none"}, "notes_on_the_results": {"notes": ["The conductivity isn't settled, since in displacements as large as thermal motion's at 600 K the cubic forces are 35.2% of the harmonic ones, and we trust force constants of the lattice at rest only up to 30%. The fitted force constants give no imaginary phonon.", "Its phonons' widths are on average 19.0% of their frequencies, counting none as over 100%, where we trust this perturbation theory only up to 8%. Without four-phonon scattering, whose calculated rates are unsure once they are so high, the mean width would be 11.0%. The solution itself came to 0.30 W/(m K), as a mean over directions. That and the figures below may be far off, and count as no values. In our tests, crystals that were too anharmonic mostly came out at 0.4 to 0.9 times their measured conductivities, but CuI at 4 times. The force constants were fitted to the forces in 140 randomly displaced supercells, with Born charges found by perturbation theory with r²SCAN.", "By direction, the solution came to 0.33 W/(m K) in the plane of a and b, and 0.26 along c.", "The heat capacity is 1.27 MJ/(m³ K). In displacements as large as classical thermal motion's, the cubic forces are 35% of the harmonic ones. The strongest bonds set that figure, which says little of a loosely held atom. Over all the modes, most of which carry little heat, the phonons' widths are on average 19.0% of their frequencies, and would be 11.0% without four-phonon scattering. Four-phonon collisions make 53% of the scattering of those that carry the heat.", "Half of the heat is carried by phonons below 17 cm⁻¹, and nine tenths below 70, in a spectrum that reaches 313 and whose widest gap runs from 148 to 286. Half is carried by free paths of over 6.0 nm, in modes that hold 0.52% of the heat capacity. Half is carried by phonons that are faster than 1.4 km/s, and half by those that live longer than 5.1 ps. These medians follow whichever modes still carry the heat, so more scattering can raise them.", "By frequency, in steps of 10 cm⁻¹ from zero, the shares of the heat are 22, 33, 10, 5, 6, 5, 8, 5, 0 and 2%, with 3% above 100. By branch, counted from the lowest at each wavevector, the first 6 carry 27, 25, 10, 1, 2 and 5%, and the other 18 together 30%.", "These are the 8 modes with the largest shares of the heat on this mesh of 1,210 wavevectors, each with its number of equivalent wavevectors, its frequency, speed and lifetime, and their joint share: branch 1 at q = (1/11, 0, 0), ×4, 7 cm⁻¹, 1.6 km/s, 50 ps, 6.8%; branch 2 at q = (1/11, 0, 0), ×4, 8 cm⁻¹, 1.5 km/s, 40 ps, 5.1%; branch 1 at q = (1/11, 0, 1/5), ×8, 8 cm⁻¹, 1.0 km/s, 38 ps, 4.3%; branch 3 at q = (0, 0, 1/5), ×2, 15 cm⁻¹, 2.8 km/s, 16 ps, 4.1%; branch 2 at q = (1/11, 1/11, 0), ×4, 13 cm⁻¹, 1.7 km/s, 25 ps, 3.5%; branch 2 at q = (1/11, 0, 1/5), ×8, 13 cm⁻¹, 1.5 km/s, 13 ps, 3.1%; branch 3 at q = (1/11, 0, 0), ×4, 14 cm⁻¹, 2.8 km/s, 5.5 ps, 2.4%; branch 1 at q = (2/11, 0, 1/5), ×8, 13 cm⁻¹, 1.4 km/s, 15 ps, 2.3%. The modes nearest Γ also stand for the longer waves that the mesh misses, so their shares, and those of the lowest frequencies, depend on the mesh. The four-phonon rates are sampled at random, so the lifetime and share of a mode that is scattered mostly that way can be far off.", "It would be 115% higher without four-phonon scattering, the same with one isotope of each element, and the same by relaxation times, which treat every collision as resisting the flow. The rise without four-phonon scattering is more than those collisions' share suggests, partly since it rests on modes with little other scattering, which are sampled coarsely. Tunnelling between modes gives 46% of it, or 0.14 W/(m K), which is left out of the shares of the heat above. Our own correction for the longest sound waves, which phono3py's mesh samples poorly, gives 8% of the conductivity. In grains of 100 nm, whose walls scatter every phonon, it is 0.28 W/(m K), or 93% as much. Of the heat in those grains, tunnelling aside, half is carried below 21 cm⁻¹ and nine tenths below 71, and the lowest three branches carry 55%. With the bulk crystal's tunnelling, the conductivity within such a grain is 0.30 W/(m K) along a, 0.30 along b and 0.23 along c. Tunnelling isn't calculated again for the mean values without four-phonon scattering, with one isotope of each element and in grains, but is held at 0.14 W/(m K).", "By the fitted force constants, the lowest optical mode at Γ is 20 cm⁻¹, moving the atoms mostly perpendicular to c, with 36% of its kinetic energy on Hg, 34% on Te and 29% on Ag; and the lowest mode of the waves that double the cell, at the zone-boundary point q = (0, 0, 1), is 12 cm⁻¹, with 77% of its kinetic energy on Hg and 23% on Te. Under 40 cm⁻¹ the fit can be off by tens of cm⁻¹, and can hide a weak instability.", "At 600 K its phonons are strongly damped. Heat then also shifts their frequencies, which is left out, and can change the value by a third or more.", "A separate calculation of its harmonic spectrum, by frozen waves, found no imaginary mode at its own wavevectors."]}, "run_times": {"this_property": ["Drawing of randomly displaced supercells: 1 s on 4 vCPUs (AMD EPYC).", "r²SCAN+rVV10 single point, 128 runs: from 8 s (32 atoms, 2×2×2 k-mesh) to 37 s (40 atoms, 2×2×2 k-mesh) on 16 vCPUs, summing to 31 min.", "r²SCAN+rVV10 single point, 16 runs (24 atoms, 9 k-points): 23 to 34 s each on 4 vCPUs (AMD EPYC), summing to 7.0 min.", "r²SCAN DFPT permittivity and Born charges with their ground state (8 atoms, 147 k-points, further k-points of its own for the field's response): 45 s on 16 vCPUs (AMD EPYC).", "phono3py and FourPhonon, phonon Boltzmann transport with three-phonon scattering and randomly sampled four-phonon processes, after a fit of force constants to given forces (8 atoms, 1,210 three-phonon q-points): 2.7 min on 16 vCPUs (AMD EPYC).", "Together these used 9.6 vCPU-hours."]}}